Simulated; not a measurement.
{"film": "amorphous In–Ga–Zn oxide (In:Ga:Zn = 2:1:3)", "defect": "none", "method": "Plane-wave PAW DFT in VASP 6.6.1, with the potentials In_d, Ga_d_GW, Zn, O and H, at 450 eV, in a periodic amorphous cell of about 72 metal atoms, made self-consistent at the one k-point (¼, ¼, ¼). Each run begins with a rough one in PBEsol, which in a charged cell gives a BRMIX warning, as it starts from neutral atoms. Every run is a single point at a structure that r²SCAN relaxed in our DFT code, in a cell that a learned potential had quenched. r²SCAN and LAK are meta-GGAs, and HSE06 is a screened hybrid. A quadrupole coupling, as NMR sees it, is C_Q = eQV_zz/h, where V_zz is the largest principal value in size of the electric field gradient at the nucleus, with the atoms at rest and no spin. η is that tensor's asymmetry, from 0 to 1, and near 1 the sign of C_Q means little. Q is 2.85783 for ²H, −25.58 for ¹⁷O, 772 for ¹¹⁵In, 107 for ⁷¹Ga and 122 for ⁶⁷Zn, in mb (Pyykkö, Mol. Phys. 116, 1328, 2018), the last good to 8%. The cores are frozen, so their polarisation is left out. Semicore r²SCAN frees the s and p shells under the metals' d shells, with their _sv_GW potentials at 520 eV. In, Ga and Zn count as bonded to O within 2.65, 2.35 and 2.5 Å, and to H within 2.45, 2.2 and 2.25, and H to O within 1.3.", "film's_making": "The film is modelled by 7 cubic, periodic and stoichiometric cells of 162 atoms, with no surface and no hydrogen of their own. A learned potential cooled each from a melt, at 10 K/ps from 1,900 to 700 K, at no pressure. 3 more of this film's cells were dropped for beginning to crystallise. r²SCAN relaxed the cells to zero pressure, though a cube keeps a shear stress of about 1 GPa, and aged them: it put a vacancy (neutral, and +2) or a proton at each O, or a hydride beside each metal atom, relaxed, undid that and relaxed again, and kept any form that was over 0.04 eV lower with no O–O or metal–metal bond. A wider search can still find lower ones. A sputtered or ALD film isn't made so, and its structure may differ.", "known_errors": "Against PySCF's r²SCAN with all electrons in 11 small molecules, the gradients at In, Ga and Zn were on average 10 to 12% too small with the usual potentials, and 2 to 4% with semicore ones, which free the next s and p shells. With either they were about 4% too small at O, and 3% too large at H. In four cells of amorphous InGaZnO₄, semicore potentials raised In's by 10%, Ga's by 9% and Zn's by 4%. No value here is corrected for that. In five defects' cells with the usual potentials, a cutoff of 600 eV or four k-points moved an element's in r²SCAN by under 1% on average. No larger cell was tried, and no second code has repeated a film.", "lab_check": "Against seven measured couplings of Zn, Ga and O in crystalline oxides and hydroxides, r²SCAN's median miss was 20%, which misses our bar of 15%, LAK's 20% and HSE06's 18%. r²SCAN's were 20 to 26% too small at three Ga, 43% at the one Zn, and up to 17% too large at three O. With semicore potentials, which we tried afterwards, its median miss was 18%. We found none at In or H, or in a film.", "summary_of": "Quadrupole couplings", "density_g/cm³": 6.06, "cells": 7, "the mean size of ¹¹⁵In's C_Q over a cell's atoms, in MHz": {"values": 7, "mean": {"r²SCAN": 201, "LAK": 199, "HSE06": 212, "semicore r²SCAN": 219}, "standard_deviation": {"r²SCAN": 15, "LAK": 15, "HSE06": 16, "semicore r²SCAN": 15}, "least": {"r²SCAN": 181, "LAK": 179, "HSE06": 191, "semicore r²SCAN": 198}, "most": {"r²SCAN": 226, "LAK": 224, "HSE06": 239, "semicore r²SCAN": 244}}, "the mean size of ¹⁷O's C_Q over a cell's atoms, in MHz": {"values": 7, "mean": {"r²SCAN": 3.11, "LAK": 2.93, "HSE06": 3.25, "semicore r²SCAN": 3.11}, "standard_deviation": {"r²SCAN": 0.11, "LAK": 0.09, "HSE06": 0.12, "semicore r²SCAN": 0.11}, "least": {"r²SCAN": 2.9, "LAK": 2.76, "HSE06": 3.01, "semicore r²SCAN": 2.89}, "most": {"r²SCAN": 3.2, "LAK": 3.01, "HSE06": 3.35, "semicore r²SCAN": 3.2}}, "the mean size of ⁶⁷Zn's C_Q over a cell's atoms, in MHz": {"values": 7, "mean": {"r²SCAN": 21.2, "LAK": 21.6, "HSE06": 21.8, "semicore r²SCAN": 22.1}, "standard_deviation": {"r²SCAN": 1.6, "LAK": 1.6, "HSE06": 1.6, "semicore r²SCAN": 1.6}, "least": {"r²SCAN": 18.9, "LAK": 19.2, "HSE06": 19.5, "semicore r²SCAN": 19.6}, "most": {"r²SCAN": 23.1, "LAK": 23.5, "HSE06": 23.7, "semicore r²SCAN": 24.1}}, "the mean size of ⁷¹Ga's C_Q over a cell's atoms, in MHz": {"values": 7, "mean": {"r²SCAN": 15.0, "LAK": 15.1, "HSE06": 15.6, "semicore r²SCAN": 16.3}, "standard_deviation": {"r²SCAN": 1.1, "LAK": 1.1, "HSE06": 1.2, "semicore r²SCAN": 1.3}, "least": {"r²SCAN": 13.6, "LAK": 13.6, "HSE06": 14.1, "semicore r²SCAN": 14.5}, "most": {"r²SCAN": 16.7, "LAK": 16.8, "HSE06": 17.4, "semicore r²SCAN": 18.2}}}